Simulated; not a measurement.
{"formula": "La4SnBi2", "space_group": "I-42d", "property": "surface energy and work function", "of": {"face": "(1 1 0)", "terminations": ["half a plane of Sn, with La at 0.79 Å beneath it as cut", "half a plane of Sn, with La at 0.79 Å beneath it as cut"]}, "method": {"name": "r²SCAN+rVV10 on a slab", "program": "dft", "known_error": "In our r²SCAN tests on four faces of Fe and Ni, work functions were 0.25 to 1.0 eV too low, and Fe's mean surface energy matched measurement; other magnets' are untested."}, "notes": ["The slab was started in the crystal's magnetic order, and no other was tried at the face.", "The surface stress is rough: in our test on one face of a metal, it went from 0.8 to 1.9 N/m with the mesh and the thickness.", "The cut leaves half of one plane on each side, and a face that ends in a whole plane can have very different values.", "The slab's two sides end in the same planes, but their atoms may lie differently, so its energy and stress are their means, and any pair of numbers has one for each.", "The slab is bare and stoichiometric. A learned potential (PET-OMat) chose its cut and starting positions, from which r²SCAN+rVV10 relaxed it, with its middle held. A reconstruction may have been missed, and no other thickness was tried.", "The values leave out spin–orbit coupling."], "caution": "The crystal's structure or ground state is in some doubt; see the notes after the results.", "values": {"mean_surface_energy_J_per_m2": 1.01, "work_function_eV": [3.37, 3.36], "mean_tensile_surface_stress_averaged_over_directions_N_per_m": 0.3, "outer_atoms_move_out_from_slab_middle_A": [{"Sn": -0.31}, {"Sn": -0.33}]}, "structure": {"cell": {"a": 9.815, "c": 9.87}, "sites": [["La", "16e", 0.069, 0.1826, 0.3006], ["Sn", "4a", 0, 0, 0], ["Bi", "8d", 0.3783, 0.25, 0.125]], "relaxed_in": "r²SCAN+rVV10", "starting_structure": "a calculated one from the Materials Project", "slab": {"atoms": 56, "thickness_A": 13.9, "surface_cell": {"a": 8.52, "b": 16.35, "gamma": 100.3}}}, "ground_state": {"method": "r²SCAN+rVV10", "program": "dft", "energy_above_hull_meV_per_atom": 7, "magnetic_order": "ferromagnetic"}, "notes_on_the_results": {"notes": ["The cut breaks 11.7 La–Bi (3.27 to 3.56 Å), 5.8 La–La (3.83 to 3.84 Å) and 5.8 La–Sn (3.23 to 3.53 Å) bonds per nm², for the two new faces together.", "Another cut of this face gives 1.01 J/m², as the mean of its two sides.", "Another cut of this face gives 1.08 J/m².", "The remaining notes are on the crystal's structure and ground state.", "DFT often gives a metal weak moments that the real one lacks, so this one's may not be real."]}, "run_times": {"this_property": ["The learned potential PET-OMat, first guess at the structure, which DFT may not use (14 atoms): 7 s on 4 vCPUs (Intel Xeon).", "The learned potential PET-OMat, screening and relaxations of candidate slabs, 4 runs (at most 96 atoms): from 48 s (1 face) to 2.3 min (12 faces) on 16 vCPUs, summing to 5.2 min.", "r²SCAN+rVV10 relaxation in a fixed cell, 5 runs (spin-polarised, cell with vacuum): from 4.3 min (42 atoms, 16 k-points, 5 steps) to 19 min (42 atoms, 16 k-points, 6 steps) on 16 vCPUs, summing to 41 min.", "r²SCAN+rVV10 relaxation in a fixed cell, 3 runs (56 atoms, 15 k-points, spin-polarised, cell with vacuum, 5 steps): 4.5 to 16 min each on 32 vCPUs, summing to 28 min.", "r²SCAN+rVV10 single point, 7 runs (spin-polarised): from 3.4 min (14 atoms, 490 k-points) to 17 min (42 atoms, 36 k-points, cell with vacuum) on 16 vCPUs, summing to 54 min.", "r²SCAN+rVV10 single point (14 atoms, 490 k-points, spin-polarised): 10 s on one H100 GPU.", "r²SCAN+rVV10 single point, 5 runs (spin-polarised): from 5.2 min (28 atoms, 280 k-points) to 10 min (56 atoms, 28 k-points, cell with vacuum) on 32 vCPUs, summing to 40 min.", "Together these used 63 vCPU-hours and 10 s of an H100.", "These runs were for 8 cuts of its faces together."]}}